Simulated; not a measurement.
{"formula": "CuAs2O4", "space_group": "P4_2/mbc", "property": "the electronic and static permittivities, Born charges and optical vibrations at Γ", "method": {"name": "the dielectric response, starting from the crystal as relaxed in r²SCAN+rVV10", "program": "our DFT code", "run_in": "r²SCAN+rVV10, with HSE06's ε∞", "as_run": ["Our DFT code calculated the vibrations at Γ and the Born charges in r²SCAN+rVV10, from the forces and the Berry phases with atoms moved, for the relaxed crystal, in its magnetic order. Perturbation theory here doesn't take that functional with spin, so the electronic permittivity is HSE06's, on the same structure. In our tests HSE06's electronic permittivity was 5% below the measured one in MnO, and 7 to 25% below PBEsol+U's in four oxides."], "by_quantity": ["birefringence: HSE06, on the structure from r²SCAN+rVV10, of the electrons alone, at long wavelengths; in size", "electronic permittivity: HSE06, on the structure from r²SCAN+rVV10", "refractive index: HSE06, on the structure from r²SCAN+rVV10, of the electrons alone, at long wavelengths"], "in_general": "Perturbation theory gives the electronic permittivity and, except in most magnets, the Born charges. Where it can't take the ground state's functional, another stands in. Harmonic vibrations give the ions' part. Against measurements, r²SCAN's electronic permittivity was typically 5% off (HSE06's 2%), at worst 31% high or 66% low, and the top frequency 3%. Across 120 crystals, r²SCAN's static permittivity was typically 4% off below 20, and 21% above. Our DFT code gives the electrons' response and force constants. A repeat uses VASP. Our own scripts take slopes where runs give only forces or Berry phases, impose symmetry and sum rules, find the modes, and apply Gonze and Lee's formulas."}, "notes": ["Our DFT code calculated the vibrations at Γ and the Born charges in r²SCAN+rVV10, from the forces and the Berry phases with atoms moved, for the relaxed crystal, in its magnetic order. Perturbation theory here doesn't take that functional with spin, so the electronic permittivity is HSE06's, on the same structure. In our tests HSE06's electronic permittivity was 5% below the measured one in MnO, and 7 to 25% below PBEsol+U's in four oxides."], "values": {"electronic_permittivity": "3.69 (in HSE06, on the structure from r²SCAN+rVV10)", "static_permittivity": 7.4, "refractive_index": "1.92 (in HSE06, on the structure from r²SCAN+rVV10)", "birefringence": "0.189 (in HSE06, on the structure from r²SCAN+rVV10)", "lowest_optical_vibration_at_Γ_in_cm⁻¹": "35 (in r²SCAN+rVV10)", "highest_vibration_at_Γ_without_the_longitudinal_shift_in_cm⁻¹": "785 (in r²SCAN+rVV10)", "highest_vibration_at_Γ_with_the_longitudinal_shift_in_cm⁻¹": 785}, "structure": {"cell": {"a": 8.548, "c": 5.526}, "sites": [["Cu", "4d", 0, 0.5, 0.25], ["As", "8h", 0.1598, 0.1994, 0], ["O", "8g", 0.2007, 0.7007, 0.25], ["O", "8h", 0.1257, 0.4033, 0]], "relaxed_in": "r²SCAN+rVV10", "starting_structure": "a measured one from the Crystallography Open Database"}, "notes_on_the_results": {"notes": ["Electronic permittivity ε∞, with the ions held: 3.44 in the plane of a and b and 4.18 along c, with a mean of 3.69. Well below the gap and above the vibrations, the mean gives a refractive index of 1.920, and the birefringence is 0.189, with the higher index for a field along c.", "Born charges in e, as means over directions: Cu +2.05 (principal values +1.84, +2.09 and +2.23), As +2.77 (principal values +1.67, +2.99 and +3.65), O1 −2.05 (principal values −3.86, −1.64 and −0.64), O2 −1.75 (principal values −2.81, −1.45 and −0.98).", "Static permittivity, with the ions free and the cell held: 6.26 in the plane of a and b and 9.76 along c, with a mean of 7.43. Of the 3.74 that the ions add to the mean, 1.65 comes from the vibration at 491 cm⁻¹ (kinetic energy 83% O and 13% As), 0.38 from that at 383 cm⁻¹ (82% O and 17% As) and 0.35 from that at 708 cm⁻¹ (89% O). The lowest vibration that adds 0.1 or more is at 72 cm⁻¹ (54% As, 24% O and 22% Cu), and adds 0.28. The polar vibrations' mean frequency, weighted by what each adds and taken over inverse squares, is 183 cm⁻¹.", "Optical vibrations at Γ, without the longitudinal shift, run from 35 to 785 cm⁻¹, and number 81. The lowest one's kinetic energy is 72% As and 28% O, and the highest one's 90% O and 10% As. With the field that a long polar wave brings, the polar vibrations reach 779 cm⁻¹ at most, so the highest frequency is still the 785 of one that isn't polar.", "For comparison, the crystal was relaxed again and calculated wholly in PBEsol, with a U of 7 eV on Cu, without dispersion forces. Its volume there is 2.3% larger. That gives a mean electronic permittivity of 4.23 and a static one of 8.53, with the lowest vibration at 26 cm⁻¹."]}, "run_times": {"this_calculation": ["Our DFT code, r²SCAN+rVV10 finite-difference Γ-point phonons with their ground state (28 atoms, 54 k-points, spin-polarised): 21 min on 16 vCPUs (AMD EPYC).", "Our DFT code, r²SCAN+rVV10 single point with Berry-phase polarisation, 14 runs (28 atoms, 96 k-points, spin-polarised): 2.2 to 5.8 min each on 16 vCPUs, summing to 53 min.", "Our DFT code, HSE06 single point (28 atoms, 12 k-points, spin-polarised): 38 s on 16 vCPUs (AMD EPYC).", "Our DFT code, HSE06 DFPT permittivity and Born charges with their ground state (28 atoms, 12 k-points, spin-polarised): 17 min on 32 vCPUs (AMD EPYC).", "Our DFT code, PBEsol+U single point, 2 runs (28 atoms, 24 k-points, spin-polarised): 23 to 31 s each on 4 vCPUs (Intel Xeon).", "Our DFT code, PBEsol+U search for the lowest filling of the orbitals (28 atoms, 8 k-points, spin-polarised, light settings): 3.8 min on 4 vCPUs (Intel Xeon).", "Our DFT code, PBEsol+U relaxation, 3 runs (28 atoms, spin-polarised): from 16 s (90 k-points, 2 steps) to 18 s (24 k-points, 7 steps) on 16 vCPUs (Intel Xeon), summing to 51 s.", "Our DFT code, PBEsol+U single point with band energies, 2 runs (28 atoms, 90 k-points, spin-polarised): 13 s (bands at 25 k-points) and 23 s (bands at 6 k-points) on 16 vCPUs.", "Our DFT code, PBEsol+U DFPT Γ-point phonons, permittivity and Born charges with their ground state (28 atoms, 54 k-points, 96-point k-mesh for the field's response in a reduced basis, spin-polarised): 21 min on 16 vCPUs (AMD EPYC).", "Together these used 35 vCPU-hours."]}}